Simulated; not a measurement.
{"formula": "Hf2Zn2Ga", "space_group": "Cmmm", "property": "orbital make-up of the electronic states", "method": {"name": "r²SCAN, with Löwdin's projections of the states", "program": "our DFT code", "known_error": "In our tests on 61 crystals, our DFT code and VASP agreed within 0.05 eV on a centre and 1 point on a share nine times in ten, but another choice of orbitals often changes a share by 10 to 60% of itself, and typically moves a centre by 0.1 eV, or by 0.3 for an early metal's d and 0.7 for a metal's p."}, "notes": ["Our DFT code projects the states on free atoms' orbitals, made orthogonal by Löwdin's method, and our own script averages over energy, so counts and shares are approximate.", "A shell's centre is the mean energy of the middle 80% of its filled states, over all its element's atoms, and its marks are the means around their 10% and 90% points. Its count includes its share of the bonds, so a formally empty shell has one too.", "In our tests against measurement (in arXiv:1505.05245 and arXiv:2007.11150), r²SCAN put the d states of Zn and Cd 1.6 to 3.2 eV too high.", "Energies are from the Fermi level, and states are counted down to −17 eV. A shell may have gaps between its marks, so its centre is a mean and needn't be a level. Weight in a distant band can pull a mark far out, and the centre too.", "Densities of states are of both spins, and are converged to about 5%, except beside narrow peaks and in dips. Those at the Fermi level are averaged over about 0.1 eV, so beside a steep edge they take in its tail.", "The rest of the states lies in shells that aren't named, such as most elements' outer s, or in no orbital, as between the atoms. Most metals' empty p shells aren't projected on, so their neighbours' counts and shares take in part of that weight.", "These states are calculated without spin–orbit coupling, which would split Hf 5d."], "values": {"filled_shells": {"Hf 5d": {"electrons_per_atom": 3.5, "centre_eV": -1.99, "lower_mark_eV": -6.1, "upper_mark_eV": -0.3}, "Zn 3d": {"electrons_per_atom": 9.9, "centre_eV": -7.44, "lower_mark_eV": -7.9, "upper_mark_eV": -6.9}, "Ga 4s": {"electrons_per_atom": 1.2, "centre_eV": -6.86, "lower_mark_eV": -9.0, "upper_mark_eV": -3.2}, "Ga 4p": {"electrons_per_atom": 2.6, "centre_eV": -2.93, "lower_mark_eV": -6.9, "upper_mark_eV": -0.8}}, "states_at_the_fermi_level_per_eV_per_atom": 0.39, "mean_states_per_eV_per_atom_in_ranges_from_the_fermi_level": {"−1.5 to 0 eV": 0.65, "−0.3 to 0 eV": 0.57, "0 to 0.3 eV": 0.28, "0 to 1.5 eV": 0.38}, "shares_at_the_fermi_level_percent": {"Hf 5d": 76, "Ga 4p": 8, "Zn 3d": 2, "the rest": 14}, "states_at_the_fermi_level_per_eV_per_atom_of_its_element": {"Hf 5d": 0.73, "Zn 3d": 0.018, "Ga 4s": 0.009, "Ga 4p": 0.16}}, "structure": {"cell": {"a": 4.191, "b": 13.109, "c": 3.099}, "sites": [["Hf", "4i", 0, 0.1165, 0], ["Zn", "4j", 0, 0.2999, 0.5], ["Ga", "2c", 0.5, 0, 0.5]], "relaxed_in": "r²SCAN", "starting_structure": "a calculated one from the Alexandria database"}, "ground_state": {"method": "r²SCAN", "program": "our DFT code", "energy_above_hull_meV_per_atom": 71, "magnetic_order": "none"}, "notes_on_the_results": {"notes": ["Within 1.5 eV of the Fermi level the density of states, per eV and atom and averaged over about 0.1 eV, is highest (0.92) at −0.65 eV. It stays above half of that from −1.63 to −0.08 eV, which reaches beyond those 1.5 eV. Within 1.5 eV of the Fermi level it is lowest (0.25) at +0.20 eV."]}, "run_times": {"this_property": ["Our DFT code, r²SCAN single point with density of states (5 atoms, 891 k-points, 6,069-point k-mesh for the density of states): 21 s on 16 vCPUs (AMD EPYC)."]}}